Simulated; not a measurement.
{"subject": "4H-SiC with Mn on 1.56% of the Si sites (7.6×10²⁰ cm⁻³)", "series": ["Dopants on 1.56% of the Si sites of 4H-SiC (7.6×10²⁰ cm⁻³)", "Mn on Si in 4H-SiC"], "host": {"name": "4H-SiC", "space_group": "P6_3mc", "conventional_vectors_ang": {"a": [1.539, -2.665, 0.0], "b": [-3.078, 0.0, 0.0], "c": [0.0, 0.0, -10.077]}, "about": "Its lattice was relaxed beforehand in our DFT code, with r²SCAN.", "conduction_edge_at": "M", "valence_edge_at": "Γ"}, "cell": {"about": "One neutral dopant in a periodic cell with the undoped lattice, so the dopants form an ordered array, all of them substitutional, with no pairs, clusters or compensating defects. It doesn't show whether so much can be dissolved, or how much of it would be active in a real sample. In particular, one neutral dopant can't form a negative DX centre by taking another's electron.", "formula": "Si63C64Mn", "nearest_dopants_apart_ang": 10.1, "vectors_ang": [[0.0, 0.0, 10.077], [12.311, 0.0, 0.0], [-6.156, 10.662, 0.0]]}, "structure": {"method": "r²SCAN in VASP 6.6.1 (our patched build), on a k-mesh of 3×3×3, through Γ, with our own optimiser. PBEsol first relaxed 14 starts with no symmetry in a cell of 72 atoms: the dopant on each of the 2 distinct sites, and on the best one or two, with its neighbours moved out or in, with a bond broken in either of two ways, and shaken. r²SCAN then relaxed the lowest few there, each with the symmetry that it nearly had, and the best once more with no symmetry and a bond stretched. The lowest, and up to three others that might be lower at this concentration, were then relaxed in this cell. A form with less symmetry is taken only if it's lower by about 0.03 eV. In r²SCAN, a dopant whose valence differs from the replaced atom's began with a moment, and unless one is given lost it, or was lower without it. A hybrid's own relaxation, which wasn't run, might trap a carrier that this leaves free.", "known_error": "The search can miss a lower form for a dopant with two or more spare electrons. ", "site": "Si 2a, beside 4 C (quasi-cubic)", "point_group": "3m", "keeps_the_site's_symmetry": true, "dopant's_move_ang": 0.04, "bonds_ang": ["C 1.962", "C 1.967", "C 1.967", "C 1.967"], "moment_bohr_magnetons": 3.0, "the_replaced_atom's_bonds_ang": ["C 1.883", "C 1.883", "C 1.883", "C 1.889"], "atoms_near_the_dopant_ang": ["Mn 0.000 0.000 0.000", "C 0.000 0.000 1.962", "C 0.000 -1.870 -0.607", "C -1.620 0.935 -0.607", "C 1.620 0.935 -0.607", "Si 0.000 -1.790 -2.487", "Si -1.550 0.895 -2.487", "Si 1.550 0.895 -2.487", "Si -1.542 2.677 0.038", "Si 3.089 -0.003 0.038", "Si 1.542 2.677 0.038", "Si 1.548 -2.674 0.038", "Si -3.089 -0.003 0.038", "Si -1.548 -2.674 0.038", "C 0.000 0.000 -3.104", "Si -1.549 -0.894 2.548", "Si 1.549 -0.894 2.548", "Si 0.000 1.789 2.548", "C 3.081 -1.779 -0.590", "C 0.000 3.558 -0.590", "C -3.081 -1.779 -0.590", "C -1.542 2.671 1.925", "C 1.542 -2.671 1.925", "C 3.084 0.000 1.925", "C 1.542 2.671 1.925", "C -3.084 0.000 1.925", "C -1.542 -2.671 1.925"], "other_forms": [{"energy_over_it_eV": 0.02, "site": "Si 2b, beside 4 C (hexagonal)", "point_group": "3m", "keeps_the_site's_symmetry": true, "dopant's_move_ang": 0.01, "bonds_ang": ["C 1.953", "C 1.964", "C 1.964", "C 1.964"], "moment_bohr_magnetons": 3.0}], "notes": ["Another site or form lies close, and the other methods might prefer it."]}, "lattice_strain": {"method": "r²SCAN in VASP 6.6.1 (our patched build): the doped cell's stress, less the undoped cell's and corrected for the plane waves' cutoff and the forces left on its atoms, over the host's stiffness. This is the strain that would free the cell, to first order, averaged over the dopant's orientations. It includes the free carriers' own effect. The bands below are at the undoped lattice, and the gap's further change is the undoped host's under this strain, in r²SCAN.", "known_error": "Against measured lattices, for 17 dopants in Si, Ge, diamond, GaAs, GaSb and two oxides, the median error in the strain over the dopants' density was 0.25 Å³, or 9%, with every sign right, which passed our check. In those oxides, Nb's in SrTiO₃ was 1% too large, and Sn's in In₂O₃ 37% too small. It has no layered host.", "mean_linear_strain_percent": 0.076, "by_axis_percent": {"across c": 0.114, "along c": -0.001}, "linear_strain_over_the_dopants'_density_ang3": 1.0, "gap's_further_change_eV": 0.006}, "bands": {"method": "Each method is a self-consistent run in VASP 6.6.1 (our patched build) on the structure above, with a Gaussian smearing of 0.08 eV and no spin–orbit coupling. Our own script unfolds its orbitals by projecting them on the host's Bloch states. A doped cell's band edge is where most of the weight of the host's edge state has gone, so the dopant's own states may lie in the gap beyond it. Where the dopant splits degenerate states, an edge or valley is the mean of those that fold onto one k-point of the cell. Changes are from the same cell with no dopant, and an edge's own shift is against the mean potential at the cores of the host's atoms beyond the dopant's neighbours. A share on an atom is that of the weight within all the atoms' spheres. Carriers count as free where over half of their orbital (or 35%, if that gives a whole number of them) lies on the host's few states nearest the edge, or nearly all on its nearest dozen, and the edge itself holds some. Two filled orbitals that share one such state evenly count as one. The plane waves reach 430 eV, with the PAW files C_GW, Mn_pv and Si_GW. The array folds host states near the conduction edge onto each other, and the dopant's self-consistent potential mixes them. The scattering potential is the root-mean-square matrix element between those that first become nearly level, about 0.00 eV from the edge and 1.18 Å⁻¹ apart, times the cell's volume. Where a second band is nearly level at the same wavevector, the mean includes the element with it too, which may be zero by symmetry. In the Born approximation the rate of scattering between them goes as its square. It isn't a mobility, and says nothing of scattering between other states. It's left out where the dopant mixes them strongly with further levels. Levels are from the doped cell's valence edge, and their ranges are over the k-points that were run. The dopant's own are the states with over a quarter of their weight on it, within the energies that were looked at. For these levels, an edge that isn't well defined is taken as the undoped cell's, aligned by the potential at the cores, or, in a cell with no free carriers or partly filled band, as its lowest empty level, if that is higher.", "known_error": "Which of a dopant's carriers are bound, and its own levels, weren't checked against measurements, and one dopant in a cell can't be a mixture of charge states. Mo on 6.25% of In₂O₃'s In sites has no free electrons here in HSE06, though measured Mo-doped films have 2 to 5×10²⁰ cm⁻³. In our tests on F in ZnO and Al in Si, a cutoff of 620 eV with finer grids moved the meta-GGAs' change of gap, Fermi level and mass by at most 1%. For Al in 54 atoms of Si, a finer k-mesh moved HSE06's by 3%, 1% and under 1%. The array's shape matters. For 147 dopants in two shapes of cell, scaled to one concentration, r²SCAN's change of gap differed by a median of 0.012 eV (28% of it), and for one in ten by over 0.04 eV, or more than its own size. ", "HSE06, a screened hybrid": {"k_mesh": "2×2×2, shifted off Γ", "spin": "It was started with a moment, and the array's moments are all parallel. An edge's level is the two spins' mean.", "outcome": "It gives no free carriers to the host's bands. The Fermi level lies in a partly filled band of the dopant's own making.", "moment_bohr_magnetons": {"cell": 3.0, "in_the_dopant's_sphere": 3.32, "in_its_neighbours'": -0.39}, "undoped_gap_eV": 3.136, "gap_change_eV": 0.073, "conduction_edge": {"shift_eV": 0.007, "weight_kept_percent": 81, "on_the_dopant_percent": 8.6, "split_in_the_minority_spin_between": [{"shift_eV": -0.043, "weight_percent": 81}, {"shift_eV": 0.068, "weight_percent": 12}], "minority_spin_over_majority_eV": -0.099}, "valence_edge": {"shift_eV": -0.066, "weight_kept_percent": 87, "on_the_dopant_percent": 1.1, "split_in_the_majority_spin_between": [{"shift_eV": -0.083, "weight_percent": 87}, {"shift_eV": 1.449, "weight_percent": 9}], "minority_spin_over_majority_eV": 0.033}, "scattering_potential_for_electrons_eV_ang3": 28.0, "impurity_bands_in_the_gap": [{"spin": "majority", "range_at_its_few_k_points_eV": [1.16, 1.52], "on_the_dopant_percent": 38, "on_its_neighbours_percent": 31, "can_hold_electrons": 2}, {"spin": "majority", "range_at_its_few_k_points_eV": [2.02, 2.16], "on_the_dopant_percent": 48, "on_its_neighbours_percent": 25, "can_hold_electrons": 1}], "dopant's_own_levels": [{"shell": "d", "lies": "in the gap", "spin": "majority", "mean_eV": 1.16, "range_eV": [1.16, 1.16], "filled_percent": 100, "on_the_dopant_percent": 41}, {"shell": "d", "lies": "in the gap", "spin": "majority", "mean_eV": 1.48, "range_eV": [1.45, 1.52], "filled_percent": 20, "on_the_dopant_percent": 36}, {"shell": "d", "lies": "in the gap", "spin": "majority", "mean_eV": 2.05, "range_eV": [2.02, 2.06], "filled_percent": 0, "on_the_dopant_percent": 48}, {"shell": "d", "lies": "in the conduction band", "spin": "minority", "mean_eV": 3.92, "range_eV": [3.31, 4.43], "filled_percent": 0, "on_the_dopant_percent": 53}], "energies_looked_at_eV": [-1.2, 6.5], "notes": ["Its k-mesh is too coarse to give a wide band's mean level or filling, and may part one such band into several entries."]}, "r²SCAN, a meta-GGA": {"k_mesh": "4×4×4, shifted off Γ", "spin": "It was started with a moment, and the array's moments are all parallel. An edge's level is the two spins' mean.", "outcome": "It gives no free carriers to the host's bands. The Fermi level lies in a partly filled band of the dopant's own making.", "moment_bohr_magnetons": {"cell": 3.0, "in_the_dopant's_sphere": 2.97, "in_its_neighbours'": -0.23}, "undoped_gap_eV": 2.605, "conduction_edge": {"note": "It isn't well defined, since the dopant spreads its weight over levels that lie well apart.", "split_in_the_minority_spin_between": [{"shift_eV": -0.142, "weight_percent": 51}, {"shift_eV": -0.041, "weight_percent": 12}, {"shift_eV": 0.125, "weight_percent": 21}, {"shift_eV": 0.45, "weight_percent": 8}]}, "valence_edge": {"shift_eV": -0.065, "weight_kept_percent": 88, "on_the_dopant_percent": 1.3, "split_in_the_majority_spin_between": [{"shift_eV": -0.078, "weight_percent": 88}, {"shift_eV": 1.308, "weight_percent": 8}], "minority_spin_over_majority_eV": 0.027}, "impurity_bands_in_the_gap": [{"spin": "majority", "mean_eV": 1.35, "range_eV": [1.08, 1.61], "filled_percent": 33, "on_the_dopant_percent": 49, "on_its_neighbours_percent": 25, "can_hold_electrons": 3}], "dopant's_own_levels": [{"shell": "d", "lies": "in the gap", "spin": "majority", "mean_eV": 1.25, "range_eV": [1.08, 1.39], "filled_percent": 52, "on_the_dopant_percent": 47}, {"shell": "d", "lies": "in the gap", "spin": "majority", "mean_eV": 1.53, "range_eV": [1.44, 1.6], "filled_percent": 0, "on_the_dopant_percent": 53}, {"shell": "d", "lies": "in the conduction band", "spin": "minority", "mean_eV": 2.71, "range_eV": [2.55, 2.88], "filled_percent": 0, "on_the_dopant_percent": 73}, {"shell": "d", "lies": "in the conduction band", "spin": "minority", "mean_eV": 3.43, "range_eV": [3.15, 3.66], "filled_percent": 0, "on_the_dopant_percent": 34}], "energies_looked_at_eV": [-1.2, 6.0]}, "TASK, a meta-GGA made for band gaps": {"k_mesh": "4×4×4, shifted off Γ", "spin": "It was started with a moment, and the array's moments are all parallel. An edge's level is the two spins' mean.", "outcome": "It gives no free carriers to the host's bands. The Fermi level lies in a partly filled band of the dopant's own making.", "moment_bohr_magnetons": {"cell": 3.0, "in_the_dopant's_sphere": 3.26, "in_its_neighbours'": -0.4}, "undoped_gap_eV": 2.955, "gap_change_eV": 0.064, "conduction_edge": {"shift_eV": -0.003, "weight_kept_percent": 79, "on_the_dopant_percent": 12.0, "split_in_the_minority_spin_between": [{"shift_eV": -0.063, "weight_percent": 78}, {"shift_eV": 0.103, "weight_percent": 10}], "minority_spin_over_majority_eV": -0.119}, "valence_edge": {"shift_eV": -0.067, "weight_kept_percent": 86, "on_the_dopant_percent": 1.3, "split_in_the_majority_spin_between": [{"shift_eV": -0.083, "weight_percent": 86}, {"shift_eV": 1.267, "weight_percent": 10}], "minority_spin_over_majority_eV": 0.033}, "scattering_potential_for_electrons_eV_ang3": 25.0, "impurity_bands_in_the_gap": [{"spin": "majority", "mean_eV": 1.28, "range_eV": [1.0, 1.55], "filled_percent": 33, "on_the_dopant_percent": 45, "on_its_neighbours_percent": 28, "can_hold_electrons": 3}], "dopant's_own_levels": [{"shell": "d", "lies": "in the gap", "spin": "majority", "mean_eV": 1.19, "range_eV": [1.0, 1.34], "filled_percent": 52, "on_the_dopant_percent": 43}, {"shell": "d", "lies": "in the gap", "spin": "majority", "mean_eV": 1.45, "range_eV": [1.36, 1.53], "filled_percent": 0, "on_the_dopant_percent": 48}, {"shell": "d", "lies": "in the conduction band", "spin": "minority", "mean_eV": 3.3, "range_eV": [3.0, 3.5], "filled_percent": 0, "on_the_dopant_percent": 71}, {"shell": "d", "lies": "in the conduction band", "spin": "minority", "mean_eV": 3.99, "range_eV": [3.78, 4.28], "filled_percent": 0, "on_the_dopant_percent": 41}], "energies_looked_at_eV": [-1.2, 6.5]}, "LAK, a meta-GGA made for gaps and bonding": {"k_mesh": "4×4×4, shifted off Γ", "spin": "It was started with a moment, and the array's moments are all parallel. An edge's level is the two spins' mean.", "outcome": "It gives no free carriers to the host's bands. The Fermi level lies in a partly filled band of the dopant's own making.", "moment_bohr_magnetons": {"cell": 3.0, "in_the_dopant's_sphere": 3.04, "in_its_neighbours'": -0.27}, "undoped_gap_eV": 3.008, "conduction_edge": {"note": "It isn't well defined, since the dopant spreads its weight over levels that lie well apart.", "split_in_the_minority_spin_between": [{"shift_eV": -0.174, "weight_percent": 47}, {"shift_eV": 0.1, "weight_percent": 29}, {"shift_eV": 0.425, "weight_percent": 8}]}, "valence_edge": {"shift_eV": -0.064, "weight_kept_percent": 88, "on_the_dopant_percent": 1.3, "split_in_the_majority_spin_between": [{"shift_eV": -0.078, "weight_percent": 88}, {"shift_eV": 1.393, "weight_percent": 8}], "minority_spin_over_majority_eV": 0.027}, "impurity_bands_in_the_gap": [{"spin": "majority", "mean_eV": 1.34, "range_eV": [1.17, 1.47], "filled_percent": 50, "on_the_dopant_percent": 47, "on_its_neighbours_percent": 26, "can_hold_electrons": 2}, {"spin": "majority", "mean_eV": 1.67, "range_eV": [1.59, 1.75], "filled_percent": 0, "on_the_dopant_percent": 54, "on_its_neighbours_percent": 23, "can_hold_electrons": 1}, {"spin": "minority", "mean_eV": 2.99, "range_eV": [2.89, 3.04], "filled_percent": 0, "on_the_dopant_percent": 73, "on_its_neighbours_percent": 4, "can_hold_electrons": 2}], "dopant's_own_levels": [{"shell": "d", "lies": "in the gap", "spin": "majority", "mean_eV": 1.33, "range_eV": [1.17, 1.47], "filled_percent": 51, "on_the_dopant_percent": 47}, {"shell": "d", "lies": "in the gap", "spin": "majority", "mean_eV": 1.67, "range_eV": [1.59, 1.73], "filled_percent": 0, "on_the_dopant_percent": 54}, {"shell": "d", "lies": "in the gap", "spin": "minority", "mean_eV": 3.05, "range_eV": [2.91, 3.23], "filled_percent": 0, "on_the_dopant_percent": 75}], "energies_looked_at_eV": [-1.2, 6.3]}, "agreement": "The methods agree on the number of free carriers. At the undoped lattice the gap widens in HSE06 and TASK."}, "run_times": ["PBEsol relaxation of a doped cell in VASP, 14 runs (72 atoms): 368 to 965 s each on 8 vCPUs (AMD EPYC, Intel Xeon).", "r²SCAN relaxation of a doped cell in VASP, 7 runs (72 to 128 atoms): 599 to 1,982 s each on 32 vCPUs (AMD EPYC, Intel Xeon).", "r²SCAN stress of the doped cell in VASP (128 atoms): 3,434 s on 32 vCPUs (AMD EPYC).", "r²SCAN stress of the undoped cell in VASP (128 atoms): 677 s on 32 vCPUs (AMD EPYC).", "r²SCAN bands of the doped cell in VASP (128 atoms): 1,835 s on 32 vCPUs (Intel Xeon).", "r²SCAN bands of the undoped cell in VASP (128 atoms): 882 s on 32 vCPUs (AMD EPYC).", "TASK bands of the doped cell in VASP (128 atoms): 2,131 s on 32 vCPUs (AMD EPYC).", "TASK bands of the undoped cell in VASP (128 atoms): 765 s on 32 vCPUs (AMD EPYC).", "LAK bands of the doped cell in VASP (128 atoms): 2,263 s on 32 vCPUs (Intel Xeon).", "LAK bands of the undoped cell in VASP (128 atoms): 744 s on 32 vCPUs (Intel Xeon).", "HSE06 bands of the doped cell in VASP (128 atoms): 12,412 s on 32 vCPUs (AMD EPYC).", "HSE06 bands of the undoped cell in VASP (128 atoms): 5,577 s on 32 vCPUs (AMD EPYC)."]}